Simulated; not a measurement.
{"formula": "Ba8In2Ga", "space_group": "C2/m", "property": "orbital make-up of the electronic states", "method": {"name": "r²SCAN, with Löwdin's projections of the states", "program": "our DFT code", "known_error": "In our tests on 61 crystals, our DFT code and VASP agreed within 0.05 eV on a centre and 1 point on a share nine times in ten, but another choice of orbitals often changes a share by 10 to 60% of itself, and typically moves a centre by 0.1 eV, or by 0.3 for an early metal's d and 0.7 for a metal's p."}, "notes": ["Our DFT code projects the states on free atoms' orbitals, made orthogonal by Löwdin's method, and our own script averages over energy, so counts and shares are approximate.", "A shell's centre is the mean energy of the middle 80% of its filled states, over all its element's atoms, and its marks are the means around their 10% and 90% points. Its count includes its share of the bonds, so a formally empty shell has one too.", "Energies are from the Fermi level, and states are counted down to −17 eV. A shell may have gaps between its marks, so its centre is a mean and needn't be a level. Weight in a distant band can pull a mark far out, and the centre too.", "Densities of states are of both spins, and are converged to about 5%, except beside narrow peaks and in dips. Those at the Fermi level are averaged over about 0.1 eV, so beside a steep edge they take in its tail.", "The rest of the states lies in shells that aren't named, such as most elements' outer s, or in no orbital, as between the atoms. Most metals' empty p shells aren't projected on, so their neighbours' counts and shares take in part of that weight.", "The empty d shell of Ba is projected on for the shares, and not for the counts.", "The d shell of Ba is wide enough to take in part of the neighbours' states, so its weight at the Fermi level can be too high.", "These states are calculated without spin–orbit coupling, which would split Ba 5p and In 5p."], "caution": "The crystal's structure or ground state is in some doubt; see the notes after the results.", "structure": {"cell": {"a": 21.217, "b": 6.051, "c": 8.301, "beta": 108.82}, "sites": [["Ba", "4i", 0.0975, 0, 0.4294], ["Ba", "4i", 0.1607, 0, 0.952], ["Ba", "4i", 0.2942, 0, 0.7035], ["Ba", "4i", 0.4735, 0, 0.2051], ["In", "4i", 0.3173, 0, 0.3014], ["Ga", "2a", 0, 0, 0]], "relaxed_in": "r²SCAN", "starting_structure": "a calculated one from the Alexandria database"}, "values": {"filled_shells": {"Ba 5p": {"electrons_per_atom": 6.0, "centre_eV": -14.47, "lower_mark_eV": -14.8, "upper_mark_eV": -14.1}, "In 5s": {"electrons_per_atom": 1.7, "centre_eV": -4.82, "lower_mark_eV": -5.0, "upper_mark_eV": -4.1}, "In 5p": {"electrons_per_atom": 3.6, "centre_eV": -0.76, "lower_mark_eV": -2.5, "upper_mark_eV": -0.2}, "Ga 4s": {"electrons_per_atom": 1.7, "centre_eV": -5.4, "lower_mark_eV": -5.8, "upper_mark_eV": -4.4}, "Ga 4p": {"electrons_per_atom": 3.4, "centre_eV": -0.83, "lower_mark_eV": -2.7, "upper_mark_eV": -0.2}}, "states_at_the_fermi_level_per_eV_per_atom": 0.53, "mean_states_per_eV_per_atom_in_ranges_from_the_fermi_level": {"−1.5 to 0 eV": 1.02, "−0.3 to 0 eV": 0.77, "0 to 0.3 eV": 0.47, "0 to 1.5 eV": 1.16}, "shares_at_the_fermi_level_percent": {"Ba 5d": 57, "In 5p": 21, "Ga 4p": 10, "In 5s": 1, "the rest": 11}, "states_at_the_fermi_level_per_eV_per_atom_of_its_element": {"Ba 5d": 0.42, "In 5s": 0.017, "In 5p": 0.61, "Ga 4s": 0.015, "Ga 4p": 0.56}}, "ground_state": {"method": "r²SCAN", "program": "our DFT code", "energy_above_hull_meV_per_atom": 0, "magnetic_order": "ferromagnetic"}, "notes_on_the_results": {"notes": ["Within 1.5 eV of the Fermi level the density of states, per eV and atom and averaged over about 0.1 eV, is highest (1.67) at +1.40 eV. Within 1.5 eV of the Fermi level it is lowest (0.45) at +0.15 eV.", "The remaining notes are on the crystal's structure and ground state.", "DFT often gives a metal weak moments that the real one lacks, so this one's may not be real."]}, "run_times": {"this_property": ["Our DFT code, r²SCAN single point with density of states, 2 runs (11 atoms, 180 k-points, 1,296-point k-mesh for the density of states, spin-polarised): 5.5 to 6.2 min each on 16 vCPUs (AMD EPYC).", "Of these, the runs added for the analysis of the shells (methods run: r²SCAN) used 87 vCPU-minutes.", "Of these, the runs added for the analysis of the Fermi level (methods run: r²SCAN) used 99 vCPU-minutes.", "A calculation may also rest on runs that weren't added for it."]}}